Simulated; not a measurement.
{"material": "amorphous Al₃₈Zr₃₅Si₂₇ oxide", "nominal_atomic_percent": {"Al": 13.52, "O": 64.41, "Si": 9.61, "Zr": 12.46}, "how_its_cells_were_made": "The learned potential PET-MAD-S 1.6 cooled 6 melts of about 103 atoms (starting temperature 3700 to 4400 K) at 81 to 97 K/ps, with its pressure corrected to DFT's, to 45% of their starting temperature, and then to 300 K in a few ps. VASP, in r²SCAN+rVV10 without spin, then relaxed each glass's atoms and volume at 0 K. Springs kept the hot anions from pairing. So fast a quench leaves more disorder than a real glass has, and the composition may really crystallise or unmix.", "cell": "Number 4 of 6. One cell's values scatter about the glass's.", "atoms_in_the_cell": {"Al": 14, "O": 65, "Si": 9, "Zr": 13}, "structure": {"method": "A learned potential's quench, last relaxed in r²SCAN+rVV10 by our DFT code.", "cubic_cell_side_angstrom": 10.589, "positions_angstrom": {"Al": [[3.32, 5.74, 5.6], [8.4, 4.46, 4.08], [5.47, 5.97, 3.94], [9.49, 2.12, 2.28], [5.64, 6.8, 6.88], [0.21, 1.73, 7.34], [9.59, 10.21, 8.55], [8.03, 7.41, 4.42], [2.87, 4.07, 1.53], [4.81, 0.77, 3.86], [3.53, 6.98, 2.32], [0.59, 3.93, 5.81], [7.28, 1.7, 6.94], [6.81, 7.16, 1.5]], "O": [[5.78, 2.57, 6.43], [3.79, 10.32, 7.14], [3.92, 6.64, 6.94], [8.6, 8.78, 7.95], [2.92, 8.64, 2.83], [8.09, 0.05, 9.53], [8.51, 3.51, 2.57], [3.64, 5.69, 9.77], [5.22, 10.35, 10.01], [5.32, 10.11, 4.98], [3.76, 6.48, 4.07], [8.8, 4.02, 10.03], [3.75, 7.93, 0.62], [0.86, 7.85, 0.82], [1.2, 5.41, 8.94], [10.13, 1.34, 8.98], [3.0, 3.98, 7.68], [1.57, 10.45, 0.8], [0.3, 10.35, 7.08], [6.43, 0.22, 7.39], [9.24, 6.35, 9.57], [2.32, 5.69, 2.01], [5.52, 10.23, 2.23], [0.36, 7.76, 7.49], [1.83, 3.02, 2.49], [10.33, 2.15, 0.73], [2.61, 8.05, 8.95], [2.42, 8.42, 5.55], [8.95, 1.19, 6.44], [9.06, 6.11, 3.89], [3.3, 0.59, 2.89], [10.25, 3.6, 7.3], [6.41, 5.19, 7.43], [9.66, 9.74, 1.6], [7.76, 3.96, 5.74], [1.88, 1.52, 8.33], [5.89, 8.54, 7.11], [10.23, 5.43, 1.31], [10.31, 1.44, 3.64], [8.06, 1.33, 1.53], [8.06, 10.41, 3.94], [7.1, 8.54, 0.42], [6.23, 2.19, 0.1], [9.15, 8.45, 5.45], [5.96, 2.0, 3.48], [5.31, 6.74, 2.27], [4.56, 3.92, 1.73], [2.35, 3.6, 10.38], [6.48, 6.88, 5.18], [5.41, 7.48, 9.2], [4.63, 2.01, 8.63], [8.87, 6.29, 6.86], [10.21, 4.06, 4.38], [4.89, 4.73, 5.35], [1.74, 5.1, 5.27], [6.69, 4.79, 3.49], [7.52, 5.7, 0.92], [1.1, 10.11, 4.22], [0.78, 7.48, 3.75], [7.58, 8.03, 2.86], [7.74, 2.72, 8.28], [1.24, 2.23, 5.89], [0.03, 9.32, 9.67], [3.57, 1.3, 0.33], [3.6, 1.7, 5.04]], "Si": [[2.6, 4.64, 9.1], [1.83, 8.65, 4.05], [3.9, 7.29, 9.7], [4.97, 1.41, 10.05], [6.16, 4.12, 6.16], [0.32, 9.37, 0.72], [5.31, 9.95, 6.54], [8.97, 5.39, 0.33], [9.41, 7.78, 6.93]], "Zr": [[8.42, 1.96, 10.15], [6.36, 3.24, 2.12], [0.45, 5.62, 3.21], [1.86, 1.58, 3.87], [9.65, 10.57, 4.94], [0.55, 7.14, 9.57], [8.58, 4.6, 7.97], [3.49, 2.1, 7.05], [7.6, 9.95, 2.04], [2.05, 9.15, 7.28], [3.79, 9.98, 1.31], [1.45, 1.69, 10.33], [6.67, 9.17, 9.09]]}}, "density": {"method": "The volume that VASP's r²SCAN+rVV10 gave after the learned potential's quench.", "known_error": "It was 4% from the measured density (root mean square) in 45 oxide glasses and dense films.", "g_per_cm3": 3.99}, "thermal_conductivity": {"method": "Calculated by the harmonic theory of Allen and Feldman, in r²SCAN+rVV10 without spin, by our plane-wave PAW DFT code. That relaxed the cell's atoms again at its volume, to 0.003 eV/Å, and found its force constants by perturbation theory, at 500 eV and Γ. They were interpolated to 4×4×4 wavevectors, with the long-ranged forces of the Born charges. A mode's diffusivity sums its couplings to the others by the heat flux, and we gave that sum's delta function a Gaussian's standard deviation of 1.3 meV, which is four spacings of the lower half of the modes. The modes have Bose–Einstein statistics, and the structure is frozen at every temperature. Anharmonicity, the long free paths of sound waves, any electrons' heat and a film's interfaces are left out.", "known_error": "It usually reads low, and it failed its check on films. For about 55 bulk oxide glasses at room temperature, it gave a median 0.8 of the measured value, and 0.65 to 1.1 for eight in ten. About a quarter of those were measured as diffusivities, which we multiplied by our own heat capacities. For 19 oxide and nitride films the median was 0.8 too, but that range was 0.5 to 1.6, and it predicted the changes between one laboratory's films no better than assuming none. In–Zn and In–Ga–Zn oxides read 0.45 to 0.75, and no oxide of Hf or Zr could be checked. Other temperatures are nearly unchecked, and the cold values can be much lower still, as Si₃N₄'s was at 100 K.", "at_300_k_w_per_m_k": 1.02, "along_x_y_and_z_at_300_k_w_per_m_k": [1.0, 1.06, 1.01], "by_temperature_w_per_m_k": {"100 K": 0.481, "150 K": 0.689, "200 K": 0.838, "250 K": 0.946, "300 K": 1.02, "400 K": 1.13, "500 K": 1.19, "600 K": 1.22}}, "dielectric_response": {"method": "Perturbation theory in r²SCAN+rVV10 by our DFT code, on a shifted 2×2×2 mesh, with the ions' part from the harmonic modes at Γ. One soft mode can dominate that part in a cell.", "known_error": "These weren't themselves checked against measurements. In 356 oxide cells both constants were a median 2% above those of a method in VASP, whose static constant erred by about 25% against measured oxides. That one was 1.6 to 1.8 times too high for five of nine films with much La or Zr, and only 0.4 to 0.6 of the four highest measured constants, those of Nb₂O₅, SrTa₂O₆, LaLuO₃ and a bismuth borate.", "electronic_dielectric_constant": 3.44, "static_dielectric_constant": 12.8, "mean_born_charges_e": {"Al": 2.93, "O": -2.09, "Si": 3.5, "Zr": 4.87}}, "run_times": ["r²SCAN+rVV10 relaxation, perturbation theory with a field and Allen–Feldman sums in our DFT code (101 atoms): 445 s on 16 vCPUs (AMD EPYC)."]}